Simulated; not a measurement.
{"formula": "Ag2CrO2(PO4)", "space_group": "C2/m", "property": "magnetic ground state among collinear orders", "method": {"name": "r²SCAN", "program": "dft", "known_error": "On insulators without a U in our tests, it told rightly whether a magnet has a net moment or is an antiferromagnet in 124 of 135, missed measured ordered moments by 0.4 μB on average, and gave an order to 9 of 22 that really have none. Its competing phases and elements may have used any of our builds. Put on one zero, their energies agreed within 0.13 meV per atom in nine of ten, but about one magnetic run in fifty ended in another state."}, "notes": ["The moments are spins alone, and a site's is that within a sphere whose radius is about 0.4 of its atom's shortest bond.", "A label such as O2 counts that element's sites, in the structure's order."], "caution": "Some of these results are doubtful; see the notes after them.", "values": {"magnetic_order": "antiferromagnetic", "kind_of_order_is_decided_in_this_method": false, "net_moment_μB_per_formula_unit": 0.0, "site_moments_μB": {"Cr": [0.82, -0.82], "O2": [0.12, -0.12]}, "list_of_orders": [{"order": "the ground state's order (spins opposed in none of the Cr–Cr pairs at 3.04 Å, half at 4.63 Å and all at 6.12 Å)", "energy_meV_per_magnetic_atom": -0.7}, {"order": "spins opposed in none of the Cr–Cr pairs at 3.04 Å, half at 4.63 Å and none at 6.12 Å", "energy_meV_per_magnetic_atom": -0.3}, {"order": "spins opposed in none of the Cr–Cr pairs at 3.04 Å, none at 4.63 Å and all at 6.12 Å", "energy_meV_per_magnetic_atom": 0.0}, {"order": "parallel spins", "energy_meV_per_magnetic_atom": 0}, {"order": "spins opposed in all of the Cr–Cr pairs at 3.04 Å, half at 4.63 Å and all at 6.12 Å", "energy_meV_per_magnetic_atom": 1.3}]}, "structure": {"cell": {"a": 12.199, "b": 6.316, "c": 6.332, "beta": 91.31}, "sites": [["Ag", "8j", 0.1041, 0.2547, 0.1262], ["Cr", "4i", 0.1186, 0, 0.5796], ["P", "4i", 0.3458, 0, 0.3437], ["O", "4i", 0.0088, 0, 0.3035], ["O", "4i", 0.2121, 0, 0.7589], ["O", "4i", 0.2183, 0, 0.3238], ["O", "4i", 0.3939, 0, 0.1224], ["O", "8j", 0.1162, 0.3042, 0.5317]], "relaxed_in": "r²SCAN", "starting_structure": "a calculated one from the Open Quantum Materials Database"}, "ground_state": {"method": "r²SCAN", "program": "dft", "energy_above_hull_meV_per_atom": 53}, "notes_on_the_results": {"notes": ["By their coarse meshes of k-points, the list's energies can be several meV off.", "In r²SCAN+U the crystal comes out ferromagnetic instead.", "The magnetic order is undecided, since the lowest states are too close to rank with confidence. One of them has a net moment of 1.0 μB per formula unit, and the values are for another. Spins are parallel out to 3.04 Å, and opposed in half of the Cr–Cr pairs at 4.63 Å and in all at 6.12 Å. The spins form alternating (1 1 −1) layers, 4.2 Å apart.", "This is the lowest state found from 18 collinear starts. The list's distances and energies, per Cr, are from rougher runs with fewer k-points, on the structure relaxed from parallel spins. With the full k-points, and relaxed only where that promised a gain, this state lies 0.6 meV per Cr below parallel spins. Relaxing this order promised next to no gain, so its structure is the one to which the parallel start relaxed. The gap depends on the order: in r²SCAN and on the same k-points, another state, with a net moment of 1.0 μB per formula unit, has a gap that is 0.26 eV narrower. In the rougher runs, an opposed order at +3.1 meV per Cr has a gap in r²SCAN that is 0.31 eV wider than parallel spins'. The list leaves out further states, from +1.0 up.", "Without a U, the gap in r²SCAN of a compound with moments on an open d shell can be several times too narrow."]}}